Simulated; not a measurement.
{"material": "amorphous La₀.₅Tb₀.₅O₁.₀₉N₀.₂₇ on Si", "family": "amorphous insulators on silicon, germanium and other cubic channels", "design": {"channel": "Si", "host": "Tb", "guest": "La", "share": 0.5, "nitrogen": 0.2}, "what": "one cell of amorphous La₀.₅Tb₀.₅O₁.₀₉N₀.₂₇", "formula": "La20Tb20N10O45", "method": "Quenched from the melt with the learned potential PET-MAD, which also gave the vibrations, and relaxed with its cell in r²SCAN (our DFT code). The gap with vibrations is from one snapshot, so its difference from the gap at rest is noisy. A gap is at Γ. It passes over one filled level for every 20 anions, and up to as many empty ones that are spread over fewer than ten atoms. The optical permittivity is from r²SCAN in VASP.", "check_against_measurements": {"summary": "This method failed its check, against internal photoemission from one group on 12 channels and photoemission from seven groups on silicon. Between channels, a change in the insulator's conduction edge over the channel's valence edge was 0.68 eV off (root mean square), where 0.5 was allowed and predicting no change gives 0.70. A change of insulator was 0.69 eV off for electrons, against 0.64, and 0.87 for holes, against 0.92. Without silica, both were about twice as far off as predicting no change. Against internal photoemission, the conduction edges of insulators other than silica lay 0.5 eV too low on silicon, on average, and 0.5 eV too high on germanium. Barriers for holes were 0.7 eV too high on average, and Al₂O₃'s and HfO₂'s on silicon 0.9 to 2.3 eV too high. Nine of the alloy channels weren't compared, SiGe among them. The channel's gap, which the barrier for electrons subtracts, is unchecked, as are the density, the permittivity and the bonds.", "properties": {}}, "known_limit": "Where our DFT code holds a lanthanide's 4f shell in the core, it uses pslibrary's PAW files with an added f projector. That projector was set by agreement with VASP, so a repeat in VASP isn't wholly independent.", "caveats": ["The learned potential treated Tb as Y. DFT has Tb with its 4f shell in the core, so the edges leave out any 4f levels.", "By our own rule, a cell is partly crystallised if its cations' strongest Bragg peak is over half a perfect crystal's. Glassy ones have 0.15 to 0.4 of it, and some lie between.", "The hybrid's gaps of these glasses can miss those of real films by about 2 eV either way. Silica's is 9.9 eV against a measured 8.9 (Afanas'ev and Stesmans, 2000)."], "quench_ps": 13.8, "partly_crystallised": false, "density_g_cm3": 6.802, "optical_permittivity_zz": 4.444, "gap_ev": {"r2scan": 2.532, "hse06": 3.309, "dielectric_dependent_pbe0": 3.845, "dielectric_dependent_pbe0_with_vibrations": 3.767}, "cations": {"La": {"anions_around": 5.8, "median_bond_angstrom": 2.439}, "Tb": {"anions_around": 5.7, "median_bond_angstrom": 2.301}}, "largest_force_left_ev_angstrom": 0.272, "structure_from_learned_potential": {"lattice_angstrom": [[11.809, 0.0, 0.0], [0.0, 11.809, 0.0], [0.0, 0.0, 11.809]], "sites_fractional": [["O", 0.3535, 0.7236, 0.5606], ["O", 0.3397, 0.6513, 0.9586], ["Tb", 0.2523, 0.3944, 0.4753], ["La", 0.4982, 0.3493, 0.8164], ["La", 0.6776, 0.0905, 0.5878], ["N", 0.7536, 0.7729, 0.904], ["Tb", 0.6951, 0.3638, 0.5849], ["Tb", 0.2157, 0.3266, 0.7181], ["La", 0.1565, 0.9809, 0.7392], ["Tb", 0.4458, 0.8639, 0.2037], ["La", 0.4982, 0.2746, 0.3841], ["La", 0.4077, 0.8187, 0.8809], ["O", 0.548, 0.1757, 0.2304], ["O", 0.8763, 0.7352, 0.4179], ["La", 0.928, 0.6862, 0.2046], ["Tb", 0.8825, 0.4021, 0.0561], ["Tb", 0.6901, 0.8442, 0.0746], ["O", 0.3504, 0.9099, 0.3656], ["O", 0.1841, 0.5328, 0.3739], ["O", 0.1514, 0.7664, 0.805], ["N", 0.571, 0.2352, 0.6716], ["Tb", 0.7126, 0.8113, 0.3826], ["La", 0.1139, 0.9157, 0.1165], ["O", 0.3413, 0.4779, 0.6339], ["O", 0.1834, 0.1296, 0.0788], ["La", 0.3636, 0.0924, 0.0143], ["O", 0.6002, 0.7704, 0.5228], ["O", 0.0048, 0.5352, 0.0954], ["Tb", 0.0131, 0.2332, 0.5394], ["N", 0.9217, 0.2561, 0.9169], ["N", 0.1153, 0.4322, 0.85], ["La", 0.2473, 0.7239, 0.3643], ["La", 0.6107, 0.3144, 0.104], ["Tb", 0.0958, 0.1732, 0.2584], ["Tb", 0.9168, 0.1123, 0.7778], ["O", 0.2948, 0.9865, 0.6019], ["La", 0.6679, 0.5902, 0.8885], ["O", 0.7577, 0.015, 0.7702], ["N", 0.5293, 0.91, 0.0059], ["Tb", 0.6284, 0.041, 0.9004], ["Tb", 0.4115, 0.1117, 0.6938], ["La", 0.1448, 0.5996, 0.9668], ["Tb", 0.2865, 0.0884, 0.4459], ["O", 0.9743, 0.9371, 0.6789], ["O", 0.847, 0.2289, 0.6396], ["O", 0.3262, 0.0055, 0.8473], ["O", 0.4866, 0.0794, 0.4856], ["O", 0.5867, 0.4679, 0.4524], ["O", 0.6227, 0.9161, 0.2526], ["N", 0.0845, 0.8027, 0.2834], ["O", 0.2623, 0.2514, 0.3379], ["N", 0.0976, 0.4036, 0.5782], ["O", 0.0363, 0.3, 0.1239], ["Tb", 0.115, 0.2638, 0.955], ["La", 0.9956, 0.8914, 0.4537], ["O", 0.3058, 0.9126, 0.0903], ["O", 0.7469, 0.0213, 0.0521], ["Tb", 0.4028, 0.5471, 0.0987], ["O", 0.0984, 0.0834, 0.4385], ["N", 0.089, 0.1814, 0.7252], ["O", 0.7876, 0.9729, 0.4347], ["O", 0.6972, 0.2427, 0.4199], ["Tb", 0.4458, 0.8888, 0.5349], ["Tb", 0.105, 0.4446, 0.2257], ["O", 0.835, 0.4941, 0.9026], ["O", 0.4974, 0.4181, 0.2262], ["O", 0.331, 0.2429, 0.8413], ["O", 0.5452, 0.1975, 0.9495], ["O", 0.7379, 0.4593, 0.1854], ["O", 0.5419, 0.7007, 0.7672], ["O", 0.3143, 0.2341, 0.5695], ["O", 0.9931, 0.004, 0.9274], ["O", 0.9964, 0.2909, 0.3572], ["O", 0.6327, 0.4809, 0.717], ["La", 0.6821, 0.8299, 0.7115], ["La", 0.21, 0.6443, 0.6684], ["O", 0.5397, 0.4647, 0.9837], ["O", 0.9744, 0.0428, 0.2062], ["N", 0.4499, 0.6757, 0.2345], ["La", 0.7203, 0.084, 0.2742], ["O", 0.7996, 0.2435, 0.1663], ["La", 0.5068, 0.5945, 0.5965], ["La", 0.9369, 0.3986, 0.7677], ["Tb", 0.8295, 0.3651, 0.3317], ["La", 0.9882, 0.5655, 0.4819], ["N", 0.5368, 0.9591, 0.7055], ["O", 0.8443, 0.4369, 0.5097], ["O", 0.0169, 0.7653, 0.0315], ["O", 0.1085, 0.7277, 0.5303], ["La", 0.9433, 0.8248, 0.8613], ["O", 0.7257, 0.7109, 0.2185], ["O", 0.2345, 0.4862, 0.1061], ["Tb", 0.9003, 0.1186, 0.0555], ["Tb", 0.6031, 0.5623, 0.2814], ["O", 0.9464, 0.5147, 0.3055]]}, "structure_after_r2scan": {"lattice_angstrom": [[11.988, -0.171, 0.727], [-0.171, 11.947, 0.093], [0.727, 0.093, 11.668]], "sites_fractional": [["O", 0.3425, 0.779, 0.6762], ["O", 0.3191, 0.6637, 0.974], ["Tb", 0.2887, 0.4332, 0.3947], ["La", 0.4594, 0.3391, 0.8488], ["La", 0.7169, 0.0817, 0.6095], ["N", 0.7523, 0.7454, 0.9097], ["Tb", 0.7091, 0.3481, 0.6555], ["Tb", 0.2407, 0.343, 0.6652], ["La", 0.1969, 0.911, 0.752], ["Tb", 0.4615, 0.853, 0.2158], ["La", 0.5076, 0.2299, 0.4752], ["La", 0.4458, 0.8034, 0.9049], ["O", 0.5726, 0.1868, 0.2868], ["O", 0.8332, 0.7554, 0.5365], ["La", 0.9162, 0.6583, 0.1791], ["Tb", 0.8689, 0.3698, 0.0433], ["Tb", 0.6845, 0.8217, 0.0803], ["O", 0.3759, 0.811, 0.3922], ["O", 0.2382, 0.5602, 0.2545], ["O", 0.0969, 0.7349, 0.792], ["N", 0.5503, 0.2359, 0.6986], ["Tb", 0.7233, 0.812, 0.3973], ["La", 0.083, 0.9115, 0.1529], ["O", 0.3599, 0.4958, 0.5697], ["O", 0.1654, 0.1246, 0.0811], ["La", 0.3468, 0.0556, 0.0477], ["O", 0.5901, 0.7804, 0.5371], ["O", 0.9947, 0.5171, 0.0617], ["Tb", 0.0176, 0.3382, 0.4807], ["N", 0.9769, 0.2568, 0.8927], ["N", 0.1468, 0.4678, 0.7869], ["La", 0.2076, 0.7396, 0.3384], ["La", 0.5751, 0.3029, 0.1336], ["Tb", 0.0515, 0.1715, 0.2545], ["Tb", 0.9748, 0.1179, 0.735], ["O", 0.3179, 0.0203, 0.6119], ["La", 0.6567, 0.5689, 0.9049], ["O", 0.8571, 0.9651, 0.6887], ["N", 0.5251, 0.9386, 0.0401], ["Tb", 0.6369, 0.0593, 0.9376], ["Tb", 0.4446, 0.079, 0.731], ["La", 0.1446, 0.6024, 0.9369], ["Tb", 0.1974, 0.113, 0.513], ["O", 0.0861, 0.9971, 0.6276], ["O", 0.8264, 0.2194, 0.6968], ["O", 0.3323, 0.9706, 0.8763], ["O", 0.5385, 0.0497, 0.5359], ["O", 0.6438, 0.5281, 0.4361], ["O", 0.6362, 0.9151, 0.2688], ["N", 0.0182, 0.7781, 0.2989], ["O", 0.1505, 0.318, 0.3267], ["N", 0.1234, 0.4943, 0.5142], ["O", 0.0159, 0.2949, 0.1186], ["Tb", 0.151, 0.2794, 0.9593], ["La", 0.9774, 0.9097, 0.4952], ["O", 0.2803, 0.8904, 0.1764], ["O", 0.7869, 0.9731, 0.9939], ["Tb", 0.3791, 0.5479, 0.1038], ["O", 0.1069, 0.0415, 0.3762], ["N", 0.0895, 0.2415, 0.6194], ["O", 0.7938, 0.9785, 0.4383], ["O", 0.6947, 0.2706, 0.4858], ["Tb", 0.4385, 0.8835, 0.5386], ["Tb", 0.1003, 0.4424, 0.1959], ["O", 0.8069, 0.4477, 0.8892], ["O", 0.4538, 0.443, 0.2608], ["O", 0.2941, 0.2401, 0.8142], ["O", 0.4979, 0.1896, 0.9828], ["O", 0.7251, 0.4392, 0.1887], ["O", 0.5605, 0.6913, 0.7789], ["O", 0.3161, 0.2689, 0.4893], ["O", 0.0262, 0.0064, 0.8831], ["O", 0.9049, 0.2523, 0.3536], ["O", 0.5965, 0.4725, 0.7409], ["La", 0.7053, 0.8181, 0.7111], ["La", 0.2048, 0.6268, 0.6389], ["O", 0.5145, 0.4455, 0.0062], ["O", 0.9318, 0.0436, 0.1906], ["N", 0.5199, 0.6907, 0.1317], ["La", 0.7399, 0.0874, 0.2822], ["O", 0.7572, 0.2058, 0.0803], ["La", 0.5274, 0.5929, 0.6042], ["La", 0.9641, 0.3997, 0.7599], ["Tb", 0.7888, 0.3986, 0.3708], ["La", 0.9618, 0.6144, 0.4826], ["N", 0.5935, 0.9777, 0.7717], ["O", 0.8628, 0.4377, 0.5486], ["O", 0.0113, 0.7779, 0.0371], ["O", 0.1055, 0.7525, 0.5222], ["La", 0.9286, 0.8343, 0.8734], ["O", 0.7364, 0.709, 0.2354], ["O", 0.2312, 0.429, 0.0421], ["Tb", 0.9156, 0.1049, 0.0162], ["Tb", 0.602, 0.5666, 0.2594], ["O", 0.9466, 0.5077, 0.3147]]}, "run_times": ["r²SCAN and HSE06 on the channel's crystal in our DFT code (8 atoms): 26 s on 16 vCPUs (Intel Xeon).", "melt, quench and vibrations of the glass with PET-MAD, 6 runs (95 atoms): 1,534 to 2,235 s each on 4 vCPUs (AMD EPYC).", "r²SCAN relaxation of the glass in our DFT code, 6 runs (95 atoms): 331 to 864 s each on 16 vCPUs (AMD EPYC, Intel Xeon).", "levels of the glass in our DFT code, once with HSE06 and twice with dielectric-dependent PBE0, 6 runs (95 atoms): 306 to 1,058 s each on 16 vCPUs (AMD EPYC, Intel Xeon).", "melt and quench of the insulator on the channel with PET-MAD, 10 runs (211 atoms): 550 to 1,166 s each on 16 vCPUs (AMD EPYC, Intel Xeon).", "r²SCAN relaxation of the stack in our DFT code, 10 runs (211 atoms): 179 to 381 s each on 16 vCPUs (AMD EPYC)."]}